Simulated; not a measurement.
{"formula": "LiCaPO4", "space_group": "P31c", "property": "band gap", "method": {"name": "HSE06, without phonons or spin–orbit coupling, but for the values that name the coupling", "program": "dft"}, "values": {"band_gap_eV": 6.94, "gap_type": "direct", "valence_top_at": "Γ", "conduction_bottom_at": "Γ", "least_direct_gap_eV": 6.94, "band_gap_with_spin_orbit_eV": 6.94}, "structure": {"cell": {"a": 7.493, "c": 9.98}, "sites": [["Li", "6c", 0.0415, 0.234, 0], ["Ca", "6c", 0.0157, 0.533, 0.2226], ["P", "2a", 0, 0, 0.245], ["P", "2b", "1/3", "2/3", 0.5002], ["P", "2b", "1/3", "2/3", 0.9287], ["O", "2a", 0, 0, 0.3998], ["O", "2b", "1/3", "2/3", 0.0829], ["O", "2b", "1/3", "2/3", 0.3452], ["O", "6c", 0.1036, 0.8786, 0.1917], ["O", "6c", 0.1646, 0.4589, 0.5543], ["O", "6c", 0.2144, 0.4464, 0.8718]], "relaxed_in": "r²SCAN", "starting_structure": "a measured one from the Crystallography Open Database"}, "ground_state": {"method": "r²SCAN", "program": "dft", "energy_above_hull_meV_per_atom": 4, "band_gap_eV": 5.79, "magnetic_order": "none"}, "notes_on_the_results": {"notes": ["Spin–orbit coupling doesn't change the gap in r²SCAN on this structure, and so is taken not to change HSE06's."], "on_the_method": {"known_error": "In our tests on 19 crystals other than halides to which it gave over 6 eV, HSE06 missed the measured gap, mostly an edge of absorption, by 0.65 eV on average, and was usually too narrow."}}, "run_times": {"this_property": ["HSE06 single point with band energies (42 atoms, 12 k-points, bands at 2 k-points): 45 s on 16 vCPUs (AMD EPYC).", "r²SCAN+SOC single point with band energies (42 atoms, 3×3×3 k-mesh, with a search for the band edges over many further k-points): 1.8 min on 16 vCPUs (AMD EPYC).", "Together these used 41 vCPU-minutes.", "Of these, the runs added for a study of the band edges with spin–orbit coupling (methods run: r²SCAN+SOC) used 29 vCPU-minutes.", "A calculation may also rest on runs that weren't added for it."]}}